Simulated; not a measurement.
{"formula": "InGaSn2", "space_group": "P4/mmm", "property": "electric field gradients and quadrupole couplings", "method": {"name": "r²SCAN", "program": "dft", "known_error": "In our tests on 74 crystals, 83 quadrupole couplings of various elements lay typically 10% from the measured ones, and within 25% four times in five, though small ones can be far off."}, "notes": ["The gradients are for atoms at rest. Vzz is the tensor's principal value of largest size. A coupling is the size of eQVzz/h, for the isotope's tabulated quadrupole moment Q (Stone, IAEA, INDC(NDS)-0833, 2021).", "Spin–orbit coupling is left out, which can move the gradients at and beside In and Sn. In our tests it moved some heavy elements' by next to nothing, and Bi's in Bi₂Se₃ by over half.", "The remaining notes are on the crystal's structure and ground state.", "r²SCAN puts grey tin, the reference for Sn, about 0.1 eV per atom too far below white tin, the metal (against the real difference in Mehl et al., arXiv:2010.07168). So a metal's formation energy can be about 0.1 eV too high for each Sn atom, as our fit to measured intermetallics also finds, with a wide scatter. That changes its energy above the hull only where elemental Sn is a competing phase."], "caution": "Some of these results are doubtful; see the notes after them.", "values": {"sites": {"In": {"Vzz_1e21_V_per_m2": null}, "Ga": {"Vzz_1e21_V_per_m2": 0.29, "asymmetry": 0.0, "Vzz_axis": "along c", "isotope": "69Ga", "quadrupole_coupling_size_MHz": 1.18, "highest_NQR_line_MHz": 0.59}, "Sn": {"Vzz_1e21_V_per_m2": 2.21, "asymmetry": 0.08}}}, "structure": {"cell": {"a": 4.557, "c": 4.825}, "sites": [["In", "1a", 0, 0, 0], ["Ga", "1c", 0.5, 0.5, 0], ["Sn", "2e", 0, 0.5, 0.5]], "relaxed_in": "r²SCAN", "starting_structure": "a calculated one from the Alexandria database"}, "ground_state": {"method": "r²SCAN", "program": "dft", "energy_above_hull_meV_per_atom": 184, "magnetic_order": "none"}, "notes_on_the_results": {"notes": ["In 10²¹ V/m², Vzz comes out as −0.36 (asymmetry 0.00) at In. That isn't given as a value, since it changes much with the k-points.", "By Löwdin's projections, Ga's p orbital along the axis of Vzz holds 0.55 electrons, and the two across it 0.56 each on average. These counts move charge from anions to cations, so they compare only between sites with like neighbours, and to about 0.03 electron. In our tests an imbalance of under 0.2 electron followed the gradient poorly.", "At Sn, a coarser mesh of k-points may change the gradient by up to a quarter, or by 0.04 × 10²¹ V/m² where it is small."]}, "run_times": {"this_property": ["r²SCAN single point with electric field gradients (4 atoms, 10,140 k-points): 12 s on 16 vCPUs (AMD EPYC).", "r²SCAN single point with electric field gradients (4 atoms, 3,888 k-points): 33 s on 4 vCPUs (Intel Xeon).", "r²SCAN single point (4 atoms, 2,178 k-points): 23 s on 4 vCPUs (Intel Xeon).", "Together these used 6.9 vCPU-minutes."]}}